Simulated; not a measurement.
{"series": "Ions by the loss of OMe from InH₃₋ₙ(OMe)ₙ, in the gas", "what_changes": "the number of H ligands that OMe replaces, n", "about": "These values are gathered from the members' own records, and the series may have further members that aren't given here. A pair of members is compared in the methods that have both. The methods disagree on it if two put it in opposite orders, each by more than any stated margin, and it's otherwise too close to tell if one is within that margin. Signs are counted likewise. A percentage is null where the mean size is within the margin. Agreement between methods doesn't show that they're right.", "quantities": [{"quantity": "the threshold at 0 K of dissociative attachment, with the electron on what is lost, in eV", "methods_and_checks": ["A threshold is the least energy that an electron has to bring for the parts at rest, with no barrier or resonance calculated, and a negative one means that the step gives out energy. Single points in PySCF, in a triple-zeta basis with diffuse functions (quadruple zeta for CCSD(T)), on ωB97X-D3(BJ) structures, with a shared spin–orbit shift and, unless the value is vertical, zero-point energy. A member may never have been made. Each ion has the lowest form that any start reached. Other isomers weren't searched for, and may lie lower. Thresholds of attachment aren't checked against measurements."], "members": [{"member": "e⁻ + InH2(OMe) → InH2 + OCH3⁻", "ωB97M-V": 1.83, "PBE0-D3(BJ)": 1.75, "r²SCAN-D4": 1.73, "B2GP-PLYP-D3(BJ)": 1.88, "CCSD(T)": 1.88}, {"member": "e⁻ + InH(OMe)2 → InH(OMe) + OCH3⁻", "ωB97M-V": 1.63, "PBE0-D3(BJ)": 1.51, "r²SCAN-D4": 1.46, "B2GP-PLYP-D3(BJ)": 1.64, "CCSD(T)": 1.69}, {"member": "e⁻ + In(OMe)3 → In(OMe)2 + OCH3⁻", "ωB97M-V": 1.33, "PBE0-D3(BJ)": 1.19, "r²SCAN-D4": 1.11, "B2GP-PLYP-D3(BJ)": 1.33, "CCSD(T)": 1.43}], "agreement": {"margin": 0.05, "all methods": {"on_each_member's_sign": {"agree": 3, "disagree": 0}, "on_each_pair's_order": {"agree": 3, "disagree": 0}}, "PBE0-D3(BJ) against ωB97M-V": {"on_each_member's_sign": {"agree": 3, "disagree": 0}, "on_each_pair's_order": {"agree": 3, "disagree": 0}, "mean_difference": -0.113, "mean_absolute_difference_as_percent_of_the_mean_size": 7.1, "mean_absolute_difference_in_changes_between_members_as_percent_of_their_mean_size": 12.0}, "r²SCAN-D4 against ωB97M-V": {"on_each_member's_sign": {"agree": 3, "disagree": 0}, "on_each_pair's_order": {"agree": 3, "disagree": 0}, "mean_difference": -0.163, "mean_absolute_difference_as_percent_of_the_mean_size": 10.2, "mean_absolute_difference_in_changes_between_members_as_percent_of_their_mean_size": 24.0}, "B2GP-PLYP-D3(BJ) against ωB97M-V": {"on_each_member's_sign": {"agree": 3, "disagree": 0}, "on_each_pair's_order": {"agree": 3, "disagree": 0}, "mean_difference": 0.02, "mean_absolute_difference_as_percent_of_the_mean_size": 1.3, "mean_absolute_difference_in_changes_between_members_as_percent_of_their_mean_size": 10.0}, "CCSD(T) against ωB97M-V": {"on_each_member's_sign": {"agree": 3, "disagree": 0}, "on_each_pair's_order": {"agree": 3, "disagree": 0}, "mean_difference": 0.07, "mean_absolute_difference_as_percent_of_the_mean_size": 4.4, "mean_absolute_difference_in_changes_between_members_as_percent_of_their_mean_size": 10.0}}}, {"quantity": "the threshold at 0 K of dissociative ionisation, in eV", "methods_and_checks": ["A threshold is the least energy that an electron has to bring for the parts at rest, with no barrier or resonance calculated, and a negative one means that the step gives out energy. Single points in PySCF, in a triple-zeta basis with diffuse functions (quadruple zeta for CCSD(T)), on ωB97X-D3(BJ) structures, with a shared spin–orbit shift and, unless the value is vertical, zero-point energy. A member may never have been made. Each ion has the lowest form that any start reached. Other isomers weren't searched for, and may lie lower. The check that follows covers only the members that are marked as within it. On 16 measured thresholds of dissociative ionisation (of halomethanes, three hydrides and three carbonyls), ωB97M-V is off by a mean of 0.25 eV (2.1%), which passes the limit of 3% that was set beforehand, as do its trends."], "members": [{"member": "e⁻ + InH2(OMe) → InH2⁺ + OCH3 + 2 e⁻", "ωB97M-V": 9.95, "PBE0-D3(BJ)": 9.83, "r²SCAN-D4": 9.91, "B2GP-PLYP-D3(BJ)": 10.02, "CCSD(T)": 10.1}, {"member": "e⁻ + InH(OMe)2 → InH(OMe)⁺ + OCH3 + 2 e⁻", "ωB97M-V": 10.06, "PBE0-D3(BJ)": 9.89, "r²SCAN-D4": 9.94, "B2GP-PLYP-D3(BJ)": 10.08, "CCSD(T)": 10.21}, {"member": "e⁻ + In(OMe)3 → In(OMe)2⁺ + OCH3 + 2 e⁻", "ωB97M-V": 10.22, "PBE0-D3(BJ)": 10.01, "r²SCAN-D4": 10.01, "B2GP-PLYP-D3(BJ)": 10.2, "CCSD(T)": 10.36}], "agreement": {"margin": 0.05, "all methods": {"on_each_member's_sign": {"agree": 3, "disagree": 0}, "on_each_pair's_order": {"agree": 2, "disagree": 0, "too_close_to_tell": 1}}, "PBE0-D3(BJ) against ωB97M-V": {"on_each_member's_sign": {"agree": 3, "disagree": 0}, "on_each_pair's_order": {"agree": 3, "disagree": 0}, "mean_difference": -0.167, "mean_absolute_difference_as_percent_of_the_mean_size": 1.7, "mean_absolute_difference_in_changes_between_members_as_percent_of_their_mean_size": 33.3}, "r²SCAN-D4 against ωB97M-V": {"on_each_member's_sign": {"agree": 3, "disagree": 0}, "on_each_pair's_order": {"agree": 2, "disagree": 0, "too_close_to_tell": 1}, "mean_difference": -0.123, "mean_absolute_difference_as_percent_of_the_mean_size": 1.2, "mean_absolute_difference_in_changes_between_members_as_percent_of_their_mean_size": 63.0}, "B2GP-PLYP-D3(BJ) against ωB97M-V": {"on_each_member's_sign": {"agree": 3, "disagree": 0}, "on_each_pair's_order": {"agree": 3, "disagree": 0}, "mean_difference": 0.0233, "mean_absolute_difference_as_percent_of_the_mean_size": 0.4, "mean_absolute_difference_in_changes_between_members_as_percent_of_their_mean_size": 33.3}, "CCSD(T) against ωB97M-V": {"on_each_member's_sign": {"agree": 3, "disagree": 0}, "on_each_pair's_order": {"agree": 3, "disagree": 0}, "mean_difference": 0.147, "mean_absolute_difference_as_percent_of_the_mean_size": 1.5, "mean_absolute_difference_in_changes_between_members_as_percent_of_their_mean_size": 3.7}}}, {"quantity": "the threshold at 0 K of dissociative attachment, with the electron on what remains, in eV", "methods_and_checks": ["A threshold is the least energy that an electron has to bring for the parts at rest, with no barrier or resonance calculated, and a negative one means that the step gives out energy. Single points in PySCF, in a triple-zeta basis with diffuse functions (quadruple zeta for CCSD(T)), on ωB97X-D3(BJ) structures, with a shared spin–orbit shift and, unless the value is vertical, zero-point energy. A member may never have been made. Each ion has the lowest form that any start reached. Other isomers weren't searched for, and may lie lower. Thresholds of attachment aren't checked against measurements."], "members": [{"member": "e⁻ + InH2(OMe) → InH2⁻ + OCH3", "ωB97M-V": 1.93, "PBE0-D3(BJ)": 1.8, "r²SCAN-D4": 1.81, "B2GP-PLYP-D3(BJ)": 2.05, "CCSD(T)": 2.01}, {"member": "e⁻ + InH(OMe)2 → InH(OMe)⁻ + OCH3", "ωB97M-V": 1.25, "PBE0-D3(BJ)": 1.13, "r²SCAN-D4": 1.12, "B2GP-PLYP-D3(BJ)": 1.34, "CCSD(T)": 1.35}, {"member": "e⁻ + In(OMe)3 → In(OMe)2⁻ + OCH3", "ωB97M-V": 0.21, "PBE0-D3(BJ)": 0.12, "r²SCAN-D4": 0.08, "B2GP-PLYP-D3(BJ)": 0.27, "CCSD(T)": 0.34}], "agreement": {"margin": 0.05, "all methods": {"on_each_member's_sign": {"agree": 3, "disagree": 0}, "on_each_pair's_order": {"agree": 3, "disagree": 0}}, "PBE0-D3(BJ) against ωB97M-V": {"on_each_member's_sign": {"agree": 3, "disagree": 0}, "on_each_pair's_order": {"agree": 3, "disagree": 0}, "mean_difference": -0.113, "mean_absolute_difference_as_percent_of_the_mean_size": 10.0, "mean_absolute_difference_in_changes_between_members_as_percent_of_their_mean_size": 2.3}, "r²SCAN-D4 against ωB97M-V": {"on_each_member's_sign": {"agree": 3, "disagree": 0}, "on_each_pair's_order": {"agree": 3, "disagree": 0}, "mean_difference": -0.127, "mean_absolute_difference_as_percent_of_the_mean_size": 11.2, "mean_absolute_difference_in_changes_between_members_as_percent_of_their_mean_size": 0.6}, "B2GP-PLYP-D3(BJ) against ωB97M-V": {"on_each_member's_sign": {"agree": 3, "disagree": 0}, "on_each_pair's_order": {"agree": 3, "disagree": 0}, "mean_difference": 0.09, "mean_absolute_difference_as_percent_of_the_mean_size": 8.0, "mean_absolute_difference_in_changes_between_members_as_percent_of_their_mean_size": 3.5}, "CCSD(T) against ωB97M-V": {"on_each_member's_sign": {"agree": 3, "disagree": 0}, "on_each_pair's_order": {"agree": 3, "disagree": 0}, "mean_difference": 0.103, "mean_absolute_difference_as_percent_of_the_mean_size": 9.1, "mean_absolute_difference_in_changes_between_members_as_percent_of_their_mean_size": 2.9}}}]}